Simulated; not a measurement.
{"title": "Selective deposition: RuCp₂ [bis(cyclopentadienyl)ruthenium] on a layer of the inhibitor SiMe₃(NMe₂) [(dimethylamino)trimethylsilane] on amorphous SiO₂ with 4.1 OH per nm²", "layer": {"each_molecule_binds_by": "SiMe₃(NMe₂) + H* → SiC₃H₉* + C₂H₇N", "molecules_in_the_full_cell": 4, "molecules_per_nm2": 2.8, "note": "The layer is taken as given here, whether or not it would form and last at a process's temperature."}, "notation": "A star marks what is bound to the surface, and an inhibitor's group is written as its formula in square brackets.", "series": [{"series": "Selective deposition: RuCp₂ [bis(cyclopentadienyl)ruthenium] on a layer of SiMe₃(NMe₂) [(dimethylamino)trimethylsilane] on each surface", "what_changes": "the surface"}, {"series": "Selective deposition: each precursor on a layer of SiMe₃(NMe₂) [(dimethylamino)trimethylsilane] on amorphous SiO₂ with 4.1 OH per nm²", "what_changes": "the precursor"}, {"series": "Selective deposition: RuCp₂ [bis(cyclopentadienyl)ruthenium] on a layer of each inhibitor on amorphous SiO₂ with 4.1 OH per nm²", "what_changes": "the inhibitor"}], "method": {"slab": "The slab was cut from a glass that the learned potential PET-MAD-S 1.6 quenched from the melt, and that r²SCAN+rVV10 relaxed to zero stress. Its lower part is held, and the cut bonds there are capped with H or OH. That potential chose which silanols to condense, and annealed the top, and r²SCAN+rVV10 then chose among several forms. Learned potentials proposed the layer's packing. For this record DFT relaxed all but the 34 held atoms of the slab's 149 (Si₃₃C₁₂H₄₄O₆₀), in a periodic cell of 12.05 by 12.04 Å at 91° (1.45 nm²) that is 30 Å high. Those atoms and that height are the full layer's.", "dft": "Plane-wave PAW DFT, with a cutoff of 540 eV (around which the plane waves fade out), the Γ point alone, Gaussian smearing of 0.01 eV and a dipole correction. Each gas is one molecule in a box, at the same cutoff. Structures were converged on r²SCAN+rVV10's own forces, to 0.05 eV/Å, or at worst 0.1, unless a doubt says otherwise, by our optimiser, in which a learned potential only chooses the next point. Each energy is then a single point with a search for lower electronic states, magnetic ones included. The values in HSE06-D3(BJ), optB88-vdW, rev-vdW-DF2 and ωB97M-V are such single points on r²SCAN+rVV10's structures, and not those methods' own minima or saddles.", "search": "The structures were proposed by the potential PET-MAD (PET-MAD-S 1.6, learned from r²SCAN without spin), with D3(BJ) added. For binding, the whole precursor was dropped on the layer from up to 32 starts, and the lowest were briefly annealed with the layer. A reaction's own start counts as bound too, unless the potential's way in to it has a hump that would hinder it. A lower start behind such a hump is noted, or listed as a reaction if it binds by over 1.8 eV. Each search's energies count from the lowest, in DFT, of a few forms of the layer alone, among them any lower one that it had itself made. These reactions were searched, unless a note says otherwise: the sort that is fastest on the clean face and up to two others, at the roomiest places that the layer leaves, and the likeliest of a few sorts of attack on the inhibitor. For each, the precursor was lowered into the layer from up to 32 starts, held with its bonds half made, and annealed. The lowest structures were climbed to saddles, or scanned along those bonds. Where the top was low, the precursor was also drawn back out by stages, to look for a higher point on its way in. DFT then converged the best path's top and its products, but didn't follow the path between them. A saddle has a negative curvature in DFT along the reacting bonds, and may have soft unstable motions besides. Where none was reached, the top is a structure that springs held, without the springs' energy, which can lie above or below the true saddle. Where the way in has a top too, the values are for the one whose free energy at 500 K is estimated to be higher, and each rate takes whichever is higher by its own method and temperature. A second learned potential also annealed some of the best structures, and its structure is used where DFT found that clearly lower. A lower pose or path, or another reaction altogether, may exist.", "states": "All of these are r²SCAN+rVV10's, unless a key names another method. An atom's number is its place in the cell, and a bonded neighbour is any atom within about 1.3 times the sum of the covalent radii, which at a saddle can be a mere contact. Energies count from the surface before the step, with any arriving gas far away. A slab's gap and edges are those of the whole thin slab at its k-points, surface states and underside included, so they aren't the material's own. The dipole is the whole cell's, and is positive where its positive end is on top. The room above a site is the mean distance to the inhibitors' nearest heavy atom from points 1.5, 3 and 4.5 Å above it, each counted up to 6 Å. Positions are those of the precursor and the atoms that hold it, with the vacuum along +z.", "rates": "Rates are by transition-state theory, from each named method's energies on r²SCAN+rVV10's structures, with a value for each temperature. The spread is the range of the methods' logarithms. rev-vdW-DF2 and optB88-vdW are close kin, so their agreement shows little. Gases are ideal, with their translation, rigid rotation, symmetry number and spin. Estimated vibrations come from a rule of ours, which turns a gas's rigid motions into soft vibrations and is fitted to calculated ones, so their prefactors are only typical ones. On 919 calculated states, most of them outside that fit, it misses the free energy's thermal part by 12% on average (about 13-fold in a rate at 280 °C), and by far more with bulky ligands, so it's shifted to match a like calculated state where there is one. For a bulky precursor that is bonded or reacting on an insulator's layer, that shift instead comes from fits of ours to how tightly its structure is held, made on about 4,000 calculated states. With each face left out in turn, they miss those states' thermal part by 5% on average (about threefold in a rate at 250 °C). They're less sure in the most crowded states, and at a top that is no saddle. Every site is taken to cover 0.2 nm², to match the calculated one, to ignore its neighbours and to trap each molecule that strikes it while it's empty. Desorption follows from that by detailed balance. “At once” marks a constant over kT/h, about 10¹³ s⁻¹, where this theory fails and no spread is given. A reaction's rate is how fast an unreacted site is converted for good, if that were its only reaction. A product can fall back until its by-product leaves, or until a further step uses it up, which is assumed to take a second. Only the time that a site spends unreacted is counted, so a rate can exceed that step's. The rate includes the wait for a molecule, so it can't exceed the collisions, and methods that all reach that limit may still differ on the barrier. Tunnelling, other conformers and a weakly bound molecule's free gliding are left out, so the spread isn't the whole error. These are single steps on an ideal face, and not rates of growth."}, "known_errors": ["This method's transition states missed our check against measurements: r²SCAN+rVV10 put 18 of 19, mostly of small molecules on silicon and metals, lower against the gas than experiments do, and was off by 0.38 eV on average (76% of their mean size, or 3.7 decades in a rate at 250 °C), and rev-vdW-DF2 by 0.30 eV (59%). A second check judged r²SCAN+rVV10's mean errors by pass marks that we fixed beforehand. Its measurements are mostly of small molecules, and its desorptions mostly of weakly bound ones, near 200 K. The 55 free-energy barriers to desorption from metals were 22% off, mostly too high, which passes, but is no better than guessing one value for all (rev-vdW-DF2 was 30% off, mostly too low, and misses). Without Au and Ag r²SCAN+rVV10's error is 32%, which would miss. The 31 on bare oxides and graphite were 18% off, which passes (rev-vdW-DF2 was 29% off, and misses). The 20 prefactors of desorption were 1.5 decades off, mostly too high, which only just passes, but is no better than guessing one value for all. The 16 free-energy barriers to a first reaction on metals were 26% off, mostly too low, which misses (rev-vdW-DF2 was 26% off, mostly too low, and misses). The 14 free-energy barriers to a layer's decomposition on metals were 51% off, mostly too high, which misses, and is no better than guessing one value for all (rev-vdW-DF2 was 50% off, and misses). The worst was four times too high, in a perfect layer that left its fragments no free site, and 3 more layers gave no value. The 10 chances that a precursor reacts at a collision were 4.2 decades off, too high in 8, which misses, and is no better than guessing one value for all (rev-vdW-DF2 was 4.0 decades off, too high in 8, and misses). About half of those references are our estimates from the dose that saturates a face, whereas the calculation is for its best site. The 12 chances that H₂ or CH₄ reacts at a collision with a metal were 1.6 decades off, too high in 12, which passes (rev-vdW-DF2 was 1.0 decades off, too high in 10, and passes). The 43 full layers' densities were 27% off, which misses. On metals the outcome was right for 42 of 43 molecules that react on heating, and 18 of 27 that leave whole, which misses. Another 5 of its slowest cases hadn't ended. No rate was checked for a precursor of Mo, Ru or Hf, on a native oxide, or for any precursor on a layer.", "The layer is one packing in a small periodic cell, on an ideal slab, and a missing molecule repeats in every cell. A real layer has a range of gaps, and boundaries and dirt, and can spread aside to make room. A co-reactant can also change it, as by hydrolysing a silane's remaining ligands. So these numbers don't say whether a real film grows. No barrier in a layer has been checked against a measurement.", "Forty cases on layers were searched again, from another seed and with twice the effort. In r²SCAN+rVV10, 76 bound states moved by 0.06 eV on average (5% of the binding), and three were lower by 0.2 to 0.9 eV. 126 reactions' tops moved by 0.15 eV (13% of their mean distance from the gas's level): 12 were lower by 0.2 to 1.3 eV, and 14 higher by 0.2 to 1.0. So the fastest rate at 250 °C moved over a hundredfold on 17 of 75 faces. Both searches share their potentials and their rules for sites, and can miss the same path.", "Outside the rates, energies are electronic ones, extrapolated to no smearing, with no zero-point, thermal or entropy terms and no spin–orbit coupling. They hold for this slab and coverage, and the slab's size wasn't varied for this case.", "These are calculated steps on ideal slabs, and no forecast of whether or where a film grows, even where the methods agree. A rule that we built on such steps called 22 of 50 published cases of selective deposition rightly (44%), where always saying “no selectivity” gets 25.", "The SiO₂ slab isn't in its lowest form. The values here count from the slab as it was prepared, unless they say otherwise."], "doubts": ["This is one patch of 1.5 nm² of one glass, whose sites differ from each other and from other patches'. It has strained small rings, and hollows about 5 Å deep."], "on_the_full_layer": {"the_layer_alone": {"room_above_the_roomiest_site_Å": 3.2, "gap_eV": {"r²SCAN+rVV10": 5.7, "HSE06-D3(BJ)": 6.59}, "band_edges_from_the_vacuum_eV": {"r²SCAN+rVV10": {"highest_filled": -6.93, "lowest_empty": -1.22}, "HSE06-D3(BJ)": {"highest_filled": -7.57, "lowest_empty": -0.97}}, "dipole_e_Å": 0.06}, "binding": {"value": {"quantity": "adsorption energy of the whole precursor, which is negative where it binds", "eV": {"r²SCAN+rVV10": -0.54, "HSE06-D3(BJ)": -0.56, "optB88-vdW": -0.72, "rev-vdW-DF2": -0.45, "ωB97M-V": -0.65}, "agreement": "The slab's 5 methods with dispersion agree on the sign, and span 0.27 eV, or 50% of r²SCAN+rVV10's value."}, "held_by": "no bond or hydrogen bond, going by distances", "shortest_distances_Å": {"its H to an inhibitor's H": 2.23}, "height_of_its_Ru_above_the_undisturbed_layer's_highest_heavy_atom_Å": 1.5, "bader_charge_of_the_bound_molecule_e": 0.01}, "reactions": [{"sort": "exchange of its C₅H₅ with the face's O–H", "equation": "O–H* + RuCp₂ → O–Ru(C₅H₅)* + CpH"}, {"sort": "an attack across the Si–O bond that anchors the inhibitor", "equation": "O–[C₃H₉Si]* + RuCp₂ → O–Ru(C₅H₅)* + [C₃H₉Si]C₅H₅", "outcome": "DFT converged a saddle, which in the learned potential leads from the whole precursor to the products.", "doubts": ["Its way in between the inhibitors wasn't followed all the way from the gas, and may have a higher point."], "values": [{"quantity": "energy of the saddle, from the layer and the gas apart", "eV": {"r²SCAN+rVV10": 3.53, "HSE06-D3(BJ)": 3.81, "optB88-vdW": 3.23, "rev-vdW-DF2": 3.63, "ωB97M-V": 3.6}, "agreement": "The slab's 5 methods with dispersion agree on the sign, and span 0.58 eV, or 16% of r²SCAN+rVV10's value."}, {"quantity": "barrier, from the bound precursor to the saddle", "eV": {"r²SCAN+rVV10": 4.06, "HSE06-D3(BJ)": 4.38, "optB88-vdW": 3.95, "rev-vdW-DF2": 4.08, "ωB97M-V": 4.24}, "agreement": "The slab's 5 methods with dispersion span 0.43 eV, or 11% of r²SCAN+rVV10's value."}, {"quantity": "reaction energy with all the products on the surface, from the layer and the gas apart", "eV": {"r²SCAN+rVV10": 2.39, "HSE06-D3(BJ)": 2.55, "optB88-vdW": 2.06, "rev-vdW-DF2": 2.47, "ωB97M-V": 2.48}, "agreement": "The slab's 5 methods with dispersion agree on the sign, and span 0.49 eV, or 21% of r²SCAN+rVV10's value."}, {"quantity": "reaction energy with its last product in the gas, from the layer and the gas apart", "eV": {"r²SCAN+rVV10": 3.57, "HSE06-D3(BJ)": 3.69, "optB88-vdW": 3.56, "rev-vdW-DF2": 3.55, "ωB97M-V": 3.71}, "agreement": "The slab's 5 methods with dispersion agree on the sign, and span 0.16 eV, or 4% of r²SCAN+rVV10's value."}], "states": [{"state": "the reaction's top", "energy_eV": 3.53, "lengths_Å": {"Si111–C151": 2.37, "Ru150–O96": 2.28, "Si111–O96": 1.92, "Ru150–C151": 3.11, "Ru150–C152": 3.56, "Ru150–C153": 3.18, "Ru150–C154": 2.35, "Ru150–C155": 2.29}, "height_of_its_Ru_above_the_undisturbed_layer's_highest_heavy_atom_Å": -0.4, "bonded_neighbours_Å": {"O96": "Si74 1.64, Si111 1.92, Ru150 2.28", "Si111": "C116 1.88, C120 1.91, C112 1.91, C151 2.37, O96 1.92", "Ru150": "C165 2.09, C164 2.10, C161 2.11, C162 2.16, C163 2.19, C155 2.29, C154 2.35, O96 2.28", "C151": "H156 1.08, C152 1.43, C155 1.45, Si111 2.37"}, "bader_charges_e": {"O96": -1.6, "Si111": 2.84, "Ru150": 0.78, "C151": -0.25}, "gap_eV": {"r²SCAN+rVV10": 1.96, "HSE06-D3(BJ)": 2.9}, "dipole_e_Å": 0.09}, {"state": "the products on the surface", "energy_eV": 2.39, "lengths_Å": {"Si111–C151": 1.93, "Ru150–O96": 2.07, "Si111–O96": 3.7, "Ru150–C151": 3.21, "Ru150–C152": 3.62, "Ru150–C153": 3.17, "Ru150–C154": 2.25, "Ru150–C155": 2.23}, "height_of_its_Ru_above_the_undisturbed_layer's_highest_heavy_atom_Å": -0.4, "bonded_neighbours_Å": {"O96": "Si74 1.59, Ru150 2.07", "Si111": "C120 1.86, C116 1.87, C112 1.87, C151 1.93", "Ru150": "O96 2.07, C165 2.11, C162 2.12, C163 2.13, C164 2.14, C161 2.16, C155 2.23, C154 2.25", "C151": "H156 1.10, C152 1.50, C155 1.51, Si111 1.93"}, "bader_charges_e": {"O96": -1.49, "Si111": 2.91, "Ru150": 0.88, "C151": -0.61}, "gap_eV": {"r²SCAN+rVV10": 2.18, "HSE06-D3(BJ)": 3.38}, "dipole_e_Å": 0.41}, {"state": "the surface without what leaves", "energy_eV": 3.57, "lengths_Å": {"Ru150–O96": 2.01}, "height_of_its_Ru_above_the_undisturbed_layer's_highest_heavy_atom_Å": -0.4, "bonded_neighbours_Å": {"O96": "Si74 1.59, Ru150 2.01", "Ru150": "H102 2.00, O96 2.01, C164 2.08, C162 2.09, C163 2.09, C165 2.13, C161 2.14"}, "bader_charges_e": {"O96": -1.49, "Ru150": 0.82}, "gap_eV": {"r²SCAN+rVV10": 2.26, "HSE06-D3(BJ)": 3.62}, "dipole_e_Å": 0.45}]}], "rates": {"celsius": [150, 250, 350], "gas_pressure_Pa": 10, "log10_collisions_with_a_site_per_second": [4.2, 4.2, 4.1], "the_whole_molecule": {"vibrations": "estimated", "entropy_of_adsorption_J_per_mol_K_at_250_C_and_1_bar": -160, "desorption": {"log10_prefactor_per_second_at_250_C": 16.3, "arrhenius_activation_energy_eV_at_250_C": {"r²SCAN+rVV10": 0.42, "optB88-vdW": 0.6, "HSE06-D3(BJ)": 0.45, "ωB97M-V": 0.53}, "log10_rate_constant_per_second": {"r²SCAN+rVV10": [11.2, 12.2, 12.8], "rev-vdW-DF2": [12.3, "at once", "at once"], "optB88-vdW": [9.1, 10.5, 11.4], "HSE06-D3(BJ)": [10.9, 12.0, 12.6], "ωB97M-V": [9.9, 11.2, 12.0], "spread": [3.2, null, null]}}, "log10_share_of_sites_taken_if_it_did_not_react": {"r²SCAN+rVV10": [-7.0, -8.0, -8.7], "rev-vdW-DF2": [-8.1, -8.9, -9.4], "optB88-vdW": [-4.8, -6.3, -7.3], "HSE06-D3(BJ)": [-6.7, -7.8, -8.5], "ωB97M-V": [-5.7, -7.0, -7.8], "spread": [3.3, 2.6, 2.1]}}, "reactions": [{"equation": "O–H* + RuCp₂ → O–Ru(C₅H₅)* + CpH"}, {"equation": "O–[C₃H₉Si]* + RuCp₂ → O–Ru(C₅H₅)* + [C₃H₉Si]C₅H₅, where the inhibitor's group is in square brackets", "vibrations": "estimated", "over_its_transition_state_from_the_bound_molecule": {"log10_prefactor_per_second_at_250_C": 11.5, "log10_rate_constant_per_second": {"r²SCAN+rVV10": [-36.4, -27.3, -21.0], "rev-vdW-DF2": [-36.6, -27.4, -21.1], "optB88-vdW": [-35.1, -26.2, -20.1], "HSE06-D3(BJ)": [-40.1, -30.3, -23.6], "ωB97M-V": [-38.6, -29.0, -22.5], "spread": [5.0, 4.1, 3.5]}}, "log10_rate_per_site_per_second_if_it_were_the_only_reaction": {"r²SCAN+rVV10": [-43.4, -35.3, -29.7], "rev-vdW-DF2": [-44.6, -36.3, -30.6], "optB88-vdW": [-39.9, -32.5, -27.4], "HSE06-D3(BJ)": [-46.8, -38.0, -32.0], "ωB97M-V": [-44.3, -36.0, -30.3], "spread": [6.9, 5.5, 4.6]}}]}}, "on_the_layer_with_one_molecule_missing": {"the_layer_alone": {"room_above_the_roomiest_site_Å": 4.3, "gap_eV": {"r²SCAN+rVV10": 5.64, "HSE06-D3(BJ)": 6.53}, "band_edges_from_the_vacuum_eV": {"r²SCAN+rVV10": {"highest_filled": -7.07, "lowest_empty": -1.43}, "HSE06-D3(BJ)": {"highest_filled": -7.71, "lowest_empty": -1.18}}, "dipole_e_Å": -0.1}, "binding": {"value": {"quantity": "adsorption energy of the whole precursor, which is negative where it binds", "eV": {"r²SCAN+rVV10": -0.69, "HSE06-D3(BJ)": -0.78, "optB88-vdW": -0.9, "rev-vdW-DF2": -0.64, "ωB97M-V": -0.77}, "agreement": "The slab's 5 methods with dispersion agree on the sign, and span 0.26 eV, or 38% of r²SCAN+rVV10's value."}, "held_by": "no bond or hydrogen bond, going by distances", "shortest_distances_Å": {"its C to an inhibitor's H": 2.65}, "height_of_its_Ru_above_the_undisturbed_layer's_highest_heavy_atom_Å": 1.0, "bader_charge_of_the_bound_molecule_e": 0.01}, "reactions": [{"sort": "exchange of its C₅H₅ with the face's O–H", "equation": "O–H* + RuCp₂ → O–Ru(C₅H₅)* + CpH", "outcome": "DFT converged a saddle, which in the learned potential leads from the whole precursor to the products. On the way in between the inhibitors, the potential found no hump that lay above both its own top of the reaction and a level 1.1 eV under the gas.", "values": [{"quantity": "energy of the saddle, from the layer and the gas apart", "eV": {"r²SCAN+rVV10": 1.5, "HSE06-D3(BJ)": 1.78, "optB88-vdW": 1.26, "rev-vdW-DF2": 1.63, "ωB97M-V": 1.71}, "agreement": "The slab's 5 methods with dispersion agree on the sign, and span 0.52 eV, or 35% of r²SCAN+rVV10's value."}, {"quantity": "barrier, from the bound precursor to the saddle", "eV": {"r²SCAN+rVV10": 2.2, "HSE06-D3(BJ)": 2.56, "optB88-vdW": 2.16, "rev-vdW-DF2": 2.27, "ωB97M-V": 2.48}, "agreement": "The slab's 5 methods with dispersion span 0.40 eV, or 18% of r²SCAN+rVV10's value."}, {"quantity": "that top less the same reaction's on the clean face, each from its own reactants apart, in its own cell and at its own best site, which needn't be the same one", "eV": {"r²SCAN+rVV10": 0.92, "HSE06-D3(BJ)": 1.01, "optB88-vdW": 1.01, "rev-vdW-DF2": 0.99, "ωB97M-V": 0.9}, "agreement": "The slab's 5 methods with dispersion agree on the sign, and span 0.11 eV, or 12% of r²SCAN+rVV10's value."}, {"quantity": "reaction energy with all the products on the surface, from the layer and the gas apart", "eV": {"r²SCAN+rVV10": 0.49, "HSE06-D3(BJ)": 0.81, "optB88-vdW": 0.23, "rev-vdW-DF2": 0.64, "ωB97M-V": 0.64}, "agreement": "The slab's 5 methods with dispersion agree on the sign, and span 0.58 eV, or 118% of r²SCAN+rVV10's value."}, {"quantity": "reaction energy with its last product in the gas, from the layer and the gas apart", "eV": {"r²SCAN+rVV10": 2.04, "HSE06-D3(BJ)": 2.16, "optB88-vdW": 1.83, "rev-vdW-DF2": 2.11, "ωB97M-V": 2.02}, "agreement": "The slab's 5 methods with dispersion agree on the sign, and span 0.33 eV, or 16% of r²SCAN+rVV10's value."}], "states": [{"state": "the reaction's top", "energy_eV": 1.5, "lengths_Å": {"H98–C149": 1.36, "Ru138–O97": 2.22, "O97–H98": 1.25, "Ru138–C149": 2.99, "Ru138–C150": 2.87, "Ru138–C151": 2.37, "Ru138–C152": 2.22, "Ru138–C153": 2.57}, "height_of_its_Ru_above_the_undisturbed_layer's_highest_heavy_atom_Å": 0.1, "bonded_neighbours_Å": {"O97": "H98 1.25, Si79 1.62, Ru138 2.22", "H98": "O97 1.25, C149 1.36", "Ru138": "C141 2.11, C142 2.12, C143 2.13, C140 2.14, C139 2.16, C152 2.22, C151 2.37, O97 2.22", "C149": "H154 1.09, H98 1.36, C150 1.44, C153 1.46"}, "bader_charges_e": {"O97": -1.45, "H98": 0.42, "Ru138": 0.78, "C149": -0.18}, "gap_eV": {"r²SCAN+rVV10": 2.57, "HSE06-D3(BJ)": 3.67}, "dipole_e_Å": 0.27}, {"state": "the products on the surface", "energy_eV": 0.49, "lengths_Å": {"H98–C149": 1.09, "Ru138–O97": 2.15, "O97–H98": 2.32, "Ru138–C149": 2.75, "Ru138–C150": 2.29, "Ru138–C151": 2.17, "Ru138–C152": 2.14, "Ru138–C153": 2.23}, "height_of_its_Ru_above_the_undisturbed_layer's_highest_heavy_atom_Å": -0.1, "bonded_neighbours_Å": {"O97": "Si79 1.59, Ru138 2.15", "H98": "C149 1.09", "Ru138": "9 C at 2.14 to 2.29, O97 2.15", "C149": "H98 1.09, H154 1.10, C153 1.51, C150 1.51"}, "bader_charges_e": {"O97": -1.48, "H98": 0.04, "Ru138": 0.91, "C149": 0.07}, "gap_eV": {"r²SCAN+rVV10": 2.88, "HSE06-D3(BJ)": 4.07}, "dipole_e_Å": 0.83}, {"state": "the surface without what leaves", "energy_eV": 2.04, "lengths_Å": {"Ru138–O97": 2.02}, "height_of_its_Ru_above_the_undisturbed_layer's_highest_heavy_atom_Å": -0.4, "bonded_neighbours_Å": {"O97": "Si79 1.61, Ru138 2.02", "Ru138": "O97 2.02, C140 2.09, C141 2.10, C142 2.10, C139 2.11, C143 2.15, C108 2.48"}, "bader_charges_e": {"O97": -1.47, "Ru138": 0.79}, "gap_eV": {"r²SCAN+rVV10": 2.29, "HSE06-D3(BJ)": 3.63}, "dipole_e_Å": 0.54}], "positions_Å": {"the reaction's top": "Si79 11.33 6.51 15.01; O97 11.81 5.45 16.12; H98 13.01 5.64 16.39; Ru138 11.30 5.75 18.26; C139 9.33 4.87 18.21; C140 9.24 6.30 18.06; C141 9.82 6.90 19.22; C142 10.25 5.86 20.10; C143 9.96 4.61 19.46; H144 9.02 4.13 17.49; H145 8.81 6.81 17.22; H146 9.90 7.96 19.40; H147 10.72 5.99 21.07; H148 10.20 3.63 19.85; C149 14.08 5.97 17.18; C150 13.99 4.80 18.00; C151 13.37 5.11 19.21; C152 13.13 6.53 19.23; C153 13.51 7.04 17.98; H154 14.86 6.14 16.44; H155 14.27 3.80 17.69; H156 13.20 4.43 20.03; H157 12.85 7.12 20.10; H158 13.46 8.08 17.69"}}, {"sort": "an attack across the Si–O bond that anchors the inhibitor", "equation": "O–[C₃H₉Si]* + RuCp₂ → O–Ru(C₅H₅)* + [C₃H₉Si]C₅H₅", "outcome": "DFT converged a saddle.", "doubts": ["Its way in between the inhibitors wasn't followed all the way from the gas, and may have a higher point.", "Some of these results are doubtful; see the notes after them."], "values": [{"quantity": "energy of the saddle, from the layer and the gas apart", "eV": {"r²SCAN+rVV10": 3.25, "HSE06-D3(BJ)": 3.55, "optB88-vdW": 2.96, "rev-vdW-DF2": 3.31, "ωB97M-V": 3.39}, "agreement": "The slab's 5 methods with dispersion agree on the sign, and span 0.59 eV, or 18% of r²SCAN+rVV10's value."}, {"quantity": "barrier, from the bound precursor to the saddle", "eV": {"r²SCAN+rVV10": 3.95, "HSE06-D3(BJ)": 4.33, "optB88-vdW": 3.86, "rev-vdW-DF2": 3.95, "ωB97M-V": 4.16}, "agreement": "The slab's 5 methods with dispersion span 0.47 eV, or 12% of r²SCAN+rVV10's value."}, {"quantity": "reaction energy with all the products on the surface, from the layer and the gas apart", "eV": {"r²SCAN+rVV10": 2.09, "HSE06-D3(BJ)": 2.33, "optB88-vdW": 1.82, "rev-vdW-DF2": 2.18, "ωB97M-V": 2.25}, "agreement": "The slab's 5 methods with dispersion agree on the sign, and span 0.51 eV, or 24% of r²SCAN+rVV10's value."}, {"quantity": "reaction energy with its last product in the gas, from the layer and the gas apart", "eV": {"r²SCAN+rVV10": 3.17, "HSE06-D3(BJ)": 3.31, "optB88-vdW": 3.11, "rev-vdW-DF2": 3.16, "ωB97M-V": 3.22}, "agreement": "The slab's 5 methods with dispersion agree on the sign, and span 0.20 eV, or 6% of r²SCAN+rVV10's value."}], "states": [{"state": "the reaction's top", "energy_eV": 3.25, "lengths_Å": {"Si112–C139": 2.16, "Ru138–O96": 2.56, "Si112–O96": 2.12, "Ru138–C139": 2.55, "Ru138–C140": 2.25, "Ru138–C141": 2.16, "Ru138–C142": 2.19, "Ru138–C143": 2.32}, "height_of_its_Ru_above_the_undisturbed_layer's_highest_heavy_atom_Å": 0.2, "bonded_neighbours_Å": {"O96": "Si74 1.62, Si112 2.12", "Si112": "C121 1.88, C117 1.90, C113 1.92, C139 2.16, O96 2.12", "Ru138": "9 C at 2.11 to 2.32", "C139": "H144 1.10, C143 1.47, C140 1.47, Si112 2.16"}, "bader_charges_e": {"O96": -1.58, "Si112": 2.85, "Ru138": 0.79, "C139": -0.37}, "gap_eV": {"r²SCAN+rVV10": 2.24, "HSE06-D3(BJ)": 3.19}, "dipole_e_Å": 0.41}, {"state": "the products on the surface", "energy_eV": 2.09, "lengths_Å": {"Si112–C139": 1.9, "Ru138–O96": 2.13, "Si112–O96": 3.38, "Ru138–C139": 2.8, "Ru138–C140": 2.22, "Ru138–C141": 2.12, "Ru138–C142": 2.16, "Ru138–C143": 2.28}, "height_of_its_Ru_above_the_undisturbed_layer's_highest_heavy_atom_Å": -0.1, "bonded_neighbours_Å": {"O96": "Si74 1.59, Ru138 2.13", "Si112": "C117 1.86, C121 1.87, C113 1.88, C139 1.90", "Ru138": "9 C at 2.12 to 2.28, O96 2.13", "C139": "H144 1.11, C140 1.51, C143 1.52, Si112 1.90"}, "bader_charges_e": {"O96": -1.48, "Si112": 2.93, "Ru138": 0.92, "C139": -0.59}, "gap_eV": {"r²SCAN+rVV10": 2.85, "HSE06-D3(BJ)": 4.0}, "dipole_e_Å": 0.49}, {"state": "the surface without what leaves", "energy_eV": 3.17, "lengths_Å": {"Ru138–O96": 2.01}, "height_of_its_Ru_above_the_undisturbed_layer's_highest_heavy_atom_Å": -0.8, "bonded_neighbours_Å": {"O96": "Si74 1.57, Ru138 2.01", "Ru138": "O96 2.01, O92 2.21, C151 2.09, C149 2.09, C150 2.10, C152 2.10, C153 2.13"}, "bader_charges_e": {"O96": -1.51, "Ru138": 0.86}, "gap_eV": {"r²SCAN+rVV10": 2.28, "HSE06-D3(BJ)": 3.66}, "dipole_e_Å": -0.12}], "notes_on_the_results": {"doubts": ["Its saddle wasn't followed down to the reactants and the products."]}}], "rates": {"celsius": [150, 250, 350], "gas_pressure_Pa": 10, "log10_collisions_with_a_site_per_second": [4.2, 4.2, 4.1], "the_whole_molecule": {"vibrations": "estimated", "entropy_of_adsorption_J_per_mol_K_at_250_C_and_1_bar": -160, "desorption": {"log10_prefactor_per_second_at_250_C": 16.3, "arrhenius_activation_energy_eV_at_250_C": {"r²SCAN+rVV10": 0.58, "rev-vdW-DF2": 0.52, "optB88-vdW": 0.79, "HSE06-D3(BJ)": 0.67, "ωB97M-V": 0.66}, "log10_rate_constant_per_second": {"r²SCAN+rVV10": [9.3, 10.7, 11.6], "rev-vdW-DF2": [10.0, 11.3, 12.1], "optB88-vdW": [6.9, 8.7, 9.9], "HSE06-D3(BJ)": [8.3, 9.9, 10.9], "ωB97M-V": [8.4, 9.9, 10.9], "spread": [3.1, 2.6, 2.2]}}, "log10_share_of_sites_taken_if_it_did_not_react": {"r²SCAN+rVV10": [-5.1, -6.5, -7.4], "rev-vdW-DF2": [-5.8, -7.1, -7.9], "optB88-vdW": [-2.7, -4.5, -5.8], "HSE06-D3(BJ)": [-4.1, -5.7, -6.7], "ωB97M-V": [-4.2, -5.8, -6.8], "spread": [3.1, 2.6, 2.1]}}, "reactions": [{"equation": "O–H* + RuCp₂ → O–Ru(C₅H₅)* + CpH", "vibrations": "estimated", "over_its_transition_state_from_the_bound_molecule": {"log10_prefactor_per_second_at_250_C": 11.8, "arrhenius_activation_energy_eV_at_250_C": {"r²SCAN+rVV10": 2.06, "rev-vdW-DF2": 2.14, "optB88-vdW": 2.02, "HSE06-D3(BJ)": 2.43, "ωB97M-V": 2.35}, "log10_rate_constant_per_second": {"r²SCAN+rVV10": [-12.8, -8.1, -4.9], "rev-vdW-DF2": [-13.7, -8.8, -5.5], "optB88-vdW": [-12.3, -7.7, -4.6], "HSE06-D3(BJ)": [-17.1, -11.6, -7.8], "ωB97M-V": [-16.2, -10.9, -7.2], "spread": [4.8, 3.9, 3.2]}}, "log10_reverse_rate_constant_per_second": {"r²SCAN+rVV10": [2.9, 5.0, 6.3], "rev-vdW-DF2": [3.1, 5.1, 6.4], "optB88-vdW": [2.9, 4.9, 6.3], "HSE06-D3(BJ)": [3.5, 5.4, 6.7], "ωB97M-V": [2.3, 4.4, 5.9], "spread": [1.2, 1.0, 0.8]}, "desorption_of_its_by_product": {"log10_prefactor_per_second_at_250_C": 18.5, "arrhenius_activation_energy_eV_at_250_C": {"r²SCAN+rVV10": 1.43, "rev-vdW-DF2": 1.35, "optB88-vdW": 1.47, "HSE06-D3(BJ)": 1.22, "ωB97M-V": 1.26}, "log10_rate_constant_per_second": {"r²SCAN+rVV10": [1.4, 4.7, 6.9], "rev-vdW-DF2": [2.4, 5.5, 7.5], "optB88-vdW": [0.9, 4.3, 6.6], "HSE06-D3(BJ)": [3.9, 6.7, 8.6], "ωB97M-V": [3.5, 6.4, 8.3], "spread": [3.0, 2.4, 2.0]}}, "log10_chance_that_a_colliding_molecule_reacts_before_it_leaves": {"r²SCAN+rVV10": [-23.7, -19.2, -16.6], "rev-vdW-DF2": [-24.5, -20.2, -17.6], "optB88-vdW": [-21.1, -17.1, -14.7], "HSE06-D3(BJ)": [-25.6, -21.5, -18.7], "ωB97M-V": [-24.6, -20.8, -18.2], "spread": [4.5, 4.4, 4.0]}, "log10_rate_per_site_per_second_if_it_were_the_only_reaction": {"r²SCAN+rVV10": [-19.4, -15.1, -12.5], "rev-vdW-DF2": [-20.3, -16.1, -13.5], "optB88-vdW": [-16.9, -12.9, -10.5], "HSE06-D3(BJ)": [-21.4, -17.3, -14.6], "ωB97M-V": [-20.4, -16.6, -14.0], "spread": [4.5, 4.4, 4.1]}}, {"equation": "O–[C₃H₉Si]* + RuCp₂ → O–Ru(C₅H₅)* + [C₃H₉Si]C₅H₅, where the inhibitor's group is in square brackets", "vibrations": "estimated", "over_its_transition_state_from_the_bound_molecule": {"log10_prefactor_per_second_at_250_C": 11.0, "log10_rate_constant_per_second": {"r²SCAN+rVV10": [-35.7, -26.8, -20.7], "rev-vdW-DF2": [-35.6, -26.7, -20.7], "optB88-vdW": [-34.6, -25.9, -20.0], "HSE06-D3(BJ)": [-40.2, -30.4, -23.8], "ωB97M-V": [-38.2, -28.8, -22.4], "spread": [5.6, 4.5, 3.8]}}, "log10_rate_per_site_per_second_if_it_were_the_only_reaction": {"r²SCAN+rVV10": [-40.8, -33.3, -28.1], "rev-vdW-DF2": [-41.5, -33.8, -28.6], "optB88-vdW": [-37.2, -30.4, -25.7], "HSE06-D3(BJ)": [-44.3, -36.1, -30.5], "ωB97M-V": [-42.4, -34.6, -29.2], "spread": [7.1, 5.7, 4.8]}}]}}, "run_times": ["annealing of the layer with the learned potential PET-MAD and D3(BJ), 2 runs (137 to 149 atoms): 374 to 556 s each on 16 vCPUs (AMD EPYC).", "search for the precursor's poses on the layer with the learned potential PET-MAD and D3(BJ), 2 runs (158 to 170 atoms): 852 to 1,332 s each on 16 vCPUs (AMD EPYC).", "search for the precursor's reaction in the layer with the learned potential PET-MAD and D3(BJ), 4 runs (158 to 170 atoms): 2,937 to 4,636 s each on 16 vCPUs (AMD EPYC).", "r²SCAN+rVV10 relaxation of a molecule in the DFT code, with the learned potential PET-MAD choosing the steps, 4 runs (11 to 23 atoms): 28 to 63 s each on 8 vCPUs (AMD EPYC).", "r²SCAN+rVV10 single point of a molecule in the DFT code, with a search for lower electronic states, 4 runs (11 to 23 atoms): 50 to 94 s each on 8 vCPUs (AMD EPYC).", "r²SCAN+rVV10 relaxation, with the learned potential PET-MAD choosing the steps, 20 runs (135 to 170 atoms): 31 to 164 s each on 16 vCPUs (AMD EPYC, Intel Xeon).", "anneals by molecular dynamics, and relaxations with a learned potential, and not DFT, 6 runs (158 to 170 atoms): 129 to 265 s each on one shared H100.", "r²SCAN+rVV10 single point, with a search for lower electronic states, 16 runs (135 to 170 atoms): 84 to 167 s each on 16 vCPUs (AMD EPYC).", "r²SCAN+rVV10 search for a saddle in the DFT code, with the learned potential PET-MAD choosing the steps, 4 runs (158 to 170 atoms): 175 to 268 s each on 16 vCPUs (AMD EPYC, Intel Xeon).", "rev-vdW-DF2 single point, with a search for lower electronic states, 2 runs (137 to 149 atoms): 59 to 65 s each on 16 vCPUs (AMD EPYC).", "optB88-vdW single point, with a search for lower electronic states, 2 runs (137 to 149 atoms): 66 to 127 s each on 16 vCPUs (Intel Xeon).", "HSE06-D3(BJ) single point, with a search for lower electronic states, 2 runs (137 to 149 atoms): 14 to 16 s each on one H200.", "ωB97M-V single point, with a search for lower electronic states, 2 runs (137 to 149 atoms): 24 to 26 s each on one H200.", "rev-vdW-DF2 single point of a molecule in the DFT code, with a search for lower electronic states, 4 runs (11 to 23 atoms): 24 to 43 s each on 8 vCPUs (AMD EPYC).", "optB88-vdW single point of a molecule in the DFT code, with a search for lower electronic states, 4 runs (11 to 23 atoms): 17 to 41 s each on 8 vCPUs (AMD EPYC).", "HSE06-D3(BJ) single point of a molecule in the DFT code, with a search for lower electronic states (21 atoms): 12 s on one H200.", "ωB97M-V single point of a molecule in the DFT code, with a search for lower electronic states (21 atoms): 16 s on one H200.", "HSE06-D3(BJ) single point of a molecule in the DFT code, with a search for lower electronic states (11 atoms): 21 s on 8 vCPUs (AMD EPYC).", "ωB97M-V single point of a molecule in the DFT code, with a search for lower electronic states (11 atoms): 65 s on 8 vCPUs (AMD EPYC).", "HSE06-D3(BJ) single point of a molecule in the DFT code, with a search for lower electronic states (23 atoms): 40 s on 16 vCPUs (AMD EPYC).", "ωB97M-V single point of a molecule in the DFT code, with a search for lower electronic states (23 atoms): 96 s on 16 vCPUs (AMD EPYC).", "rev-vdW-DF2 single points on 7 structures in the DFT code, with a search for lower electronic states, 2 runs (158 to 170 atoms): 390 to 405 s each on 16 vCPUs (AMD EPYC).", "optB88-vdW single points on 7 structures in the DFT code, with a search for lower electronic states, 2 runs (158 to 170 atoms): 382 to 455 s each on 16 vCPUs (AMD EPYC).", "HSE06-D3(BJ) single points on 7 structures in the DFT code, with a search for lower electronic states (170 atoms): 2,629 s on 16 vCPUs (AMD EPYC).", "a run of the DFT code that needed more memory, 2 runs (158 to 170 atoms): 1,366 to 1,519 s each on 16 vCPUs (AMD EPYC).", "ωB97M-V single points on 7 structures in the DFT code, with a search for lower electronic states, 2 runs (158 to 170 atoms): 256 to 276 s each on one H200.", "HSE06-D3(BJ) single point of a molecule in the DFT code, with a search for lower electronic states (23 atoms): 12 s on one H100.", "ωB97M-V single point of a molecule in the DFT code, with a search for lower electronic states (23 atoms): 19 s on one H100.", "HSE06-D3(BJ) single points on 7 structures in the DFT code, with a search for lower electronic states (158 atoms): 117 s on one H100."]}